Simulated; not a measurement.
{"formula": "LaMoO4", "space_group": "Cmcm", "property": "phonon spectrum", "method": {"name": "harmonic phonons by finite displacements in r²SCAN+U", "program": "The DFT code for the forces and phonopy 4.13 for the interpolation, with our own scripts for the force constants and sums", "known_error": "In our tests of r²SCAN on magnetic insulators, mostly with a U, the highest optical frequency at Γ, without any longitudinal shift, was typically 1% from the measured one and at worst 35% (17 crystals), and the entropy, which lacks the spins' part, up to 22% too low (4)."}, "notes": ["The force constants are from frozen waves at 8 distinct wavevectors, on a superlattice that is at least 11 Å across.", "In its magnetic state the force constants repeat in a cell 2 times the primitive one, in which modes are counted.", "The LO–TO splitting is from Born charges and ε∞ found by perturbation theory with PBEsol+U, on the crystal as relaxed in PBEsol+U, with a U of 4.38 eV on Mo, so the longitudinal modes and the highest frequency are less sure than the rest.", "The modes are counted in a larger cell than the crystal's primitive one, and each wave holds several of the crystal's own. So Γ, the zone's boundary and a wave that doubles the cell are here the larger cell's, and no frequency counts as the crystal's value at one of those.", "The sums over the modes are given whether or not the crystal survives to each temperature, and leave out anharmonicity, thermal expansion and the spins' part.", "An instability between the calculated wavevectors could be missed, as could a weak one to a uniform strain.", "The Debye temperature is that of a Debye spectrum with the same mean frequency, and can lie far from the usual one, which rests on the sound waves.", "Wavevectors q are in the reciprocal axes of the conventional cell.", "The remaining notes are on the crystal's structure and ground state.", "The gap in r²SCAN+U may be too narrow, but a U on Mo or W can also open a gap in a crystal that is really a metal.", "r²SCAN+U can choose the wrong magnetic order, or give one to a crystal that really has none.", "A U can give moments to a compound with one d electron that really has none, as it does the metal SrVO₃, and VO₂, whose ions really pair."], "caution": "Some of these results are doubtful; see the notes after them.", "structure": {"cell": {"a": 3.953, "b": 10.797, "c": 8.573}, "sites": [["La", "4a", 0, 0, 0], ["Mo", "4c", 0, 0.2988, 0.25], ["O", "4c", 0, 0.134, 0.25], ["O", "4c", 0, 0.8479, 0.25], ["O", "8f", 0, 0.3808, 0.0564]], "relaxed_in": "r²SCAN+U (U = 2.7 eV on Mo)", "starting_structure": "a calculated one from the Alexandria database"}, "values": {"has_imaginary_modes": false, "highest_frequency_cm-1": 897, "dispersion_in_the_larger_cell_cm-1": {"(ζ, 0, 0)": {"ζ = 0": [0, 0, 0, 52, 73, 81, 83, 89, 96, 109, 110, 119, 133, 136, 139, 142, 142, 155, 155, 158, 176, 181, 184, 190, 193, 209, 224, 225, 227, 228, 231, 245, 248, 263, 267, 273, 275, 277, 277, 312, 314, 317, 319, 327, 333, 342, 347, 372, 389, 399, 425, 432, 446, 501, 524, 534, 538, 562, 563, 582, 582, 625, 654, 716, 717, 733, 734, 744, 811, 825, 825, 833], "ζ = 1/2": [24, 42, 52, 58, 72, 75, 90, 92, 105, 106, 110, 114, 125, 133, 135, 141, 153, 154, 154, 157, 177, 177, 180, 188, 205, 212, 215, 229, 230, 231, 249, 253, 259, 264, 266, 267, 273, 275, 290, 298, 309, 318, 321, 321, 326, 330, 344, 354, 381, 381, 400, 424, 432, 446, 524, 530, 534, 538, 561, 565, 582, 587, 625, 697, 726, 726, 751, 773, 823, 831, 835, 897], "ζ = 1": [32, 34, 52, 67, 73, 79, 89, 90, 96, 102, 111, 114, 127, 131, 142, 142, 154, 155, 158, 167, 173, 177, 181, 190, 209, 215, 224, 225, 231, 233, 244, 245, 246, 248, 263, 267, 272, 277, 295, 303, 312, 317, 319, 323, 325, 327, 335, 366, 367, 381, 402, 421, 432, 446, 524, 531, 534, 537, 563, 568, 582, 583, 625, 685, 719, 734, 744, 780, 825, 833, 836, 897]}, "(0, ζ, 0)": {"ζ = 0": [0, 0, 0, 52, 73, 81, 83, 89, 96, 109, 110, 119, 136, 137, 142, 142, 151, 155, 155, 158, 176, 181, 190, 190, 193, 209, 224, 225, 228, 229, 245, 248, 263, 267, 269, 273, 275, 277, 277, 312, 314, 316, 317, 319, 327, 333, 347, 359, 372, 389, 399, 425, 432, 446, 524, 529, 534, 538, 562, 563, 582, 582, 625, 717, 733, 734, 744, 759, 825, 825, 833, 889], "ζ = 1/2": [24, 42, 52, 58, 72, 75, 90, 92, 105, 106, 110, 114, 125, 133, 135, 141, 153, 154, 154, 157, 177, 177, 180, 188, 205, 212, 215, 229, 230, 231, 249, 253, 259, 264, 266, 267, 273, 275, 290, 298, 309, 318, 321, 321, 326, 330, 344, 354, 381, 381, 400, 424, 432, 446, 524, 530, 534, 538, 561, 565, 582, 587, 625, 697, 726, 726, 751, 773, 823, 831, 835, 897], "ζ = 1": [32, 34, 52, 67, 73, 79, 89, 90, 96, 102, 111, 114, 127, 131, 142, 142, 154, 155, 158, 167, 173, 177, 181, 190, 209, 215, 224, 225, 231, 233, 244, 245, 246, 248, 263, 267, 272, 277, 295, 303, 312, 317, 319, 323, 325, 327, 335, 366, 367, 381, 402, 421, 432, 446, 524, 531, 534, 537, 563, 568, 582, 583, 625, 685, 719, 734, 744, 780, 825, 833, 836, 897]}, "(0, 0, ζ)": {"ζ = 0": [0, 0, 0, 52, 73, 83, 89, 89, 96, 109, 110, 133, 134, 136, 137, 142, 142, 155, 155, 158, 176, 181, 184, 190, 209, 211, 224, 225, 227, 228, 229, 245, 248, 263, 267, 273, 277, 277, 302, 312, 314, 316, 317, 319, 327, 333, 342, 372, 372, 389, 399, 425, 432, 446, 524, 529, 534, 538, 563, 582, 582, 625, 716, 717, 719, 733, 734, 744, 811, 825, 825, 833], "ζ = 1/4*": [29, 34, 41, 61, 79, 79, 82, 86, 90, 95, 123, 130, 131, 136, 136, 138, 149, 150, 155, 165, 175, 179, 184, 194, 206, 212, 212, 224, 229, 229, 235, 247, 248, 266, 268, 271, 279, 279, 304, 311, 311, 312, 317, 318, 322, 330, 349, 369, 375, 386, 403, 422, 434, 444, 525, 531, 533, 537, 564, 572, 597, 621, 716, 717, 724, 734, 736, 743, 813, 823, 826, 832], "ζ = 1/2": [56, 56, 64, 64, 72, 72, 76, 76, 90, 90, 128, 128, 132, 132, 132, 132, 150, 150, 166, 166, 172, 172, 196, 196, 202, 202, 217, 217, 229, 229, 243, 243, 258, 258, 268, 268, 286, 286, 307, 307, 308, 308, 315, 315, 323, 323, 361, 361, 381, 381, 413, 413, 439, 439, 529, 529, 534, 534, 566, 566, 612, 612, 717, 717, 732, 732, 739, 739, 818, 818, 829, 829]}}, "density_of_states": {"bin_width_cm-1": 50, "percent_of_modes": [1, 11, 13, 8, 12, 9, 10, 3, 6, 2, 4, 5, 3, 1, 4, 2, 5, 1]}, "mean_frequency_cm-1": 335, "mean_frequency_by_element_cm-1": {"La": 126, "Mo": 265, "O": 405}, "debye_temperature_of_the_mean_frequency_K": 643, "widest_gap_cm-1": 31, "branch_groups": [{"branches": 68, "range_cm-1": [0, 780], "kinetic_energy_percent": {"O": 65, "La": 18, "Mo": 17}}, {"branches": 4, "range_cm-1": [811, 897], "kinetic_energy_percent": {"O": 92}}], "zero_point_energy_meV_per_atom": 62.3, "vibrational_free_energy_meV_per_atom": {"50 K": 62, "100 K": 60, "200 K": 49, "298 K": 29, "600 K": -67, "1000 K": -249}, "vibrational_entropy_J_per_K_mol_atoms": {"50 K": 2.0, "100 K": 6.4, "200 K": 15.3, "298 K": 22.4, "600 K": 37.5, "1000 K": 49.7}, "isochoric_heat_capacity_J_per_K_mol_atoms": {"50 K": 3.9, "100 K": 9.4, "200 K": 16.1, "298 K": 19.5, "600 K": 23.2, "1000 K": 24.3}, "isochoric_specific_heat_at_298_K_J_per_g_K": 0.392, "mean_on_site_force_constant_N_per_m": {"La": 179, "Mo": 620, "O": 199}, "rms_displacement_along_one_axis_at_298_K_Å": null, "rms_displacement_along_one_axis_at_0_K_Å": null, "rms_displacement_by_axis_at_298_K_Å": null}, "ground_state": {"method": "r²SCAN+U", "program": "dft", "energy_above_hull_meV_per_atom": 54, "magnetic_order": "antiferromagnetic"}, "notes_on_the_results": {"notes": ["No mode is imaginary at the wavevectors that were calculated. Between them the interpolation dips to 22i cm⁻¹ in a few modes, which is probably its own error. Calculated directly at q = (0, 1/2, 0), where it gave 20i, the lowest mode is 24 cm⁻¹.", "At Γ the optical modes are at 52, 73, 81, 83, 89, 96, 109, 110, 119, 133, 136, 137, 142, 142, 155, 155, 158, 176, 181, 184, 190, 193, 209, 224, 225, 227, 228, 229, 245, 248, 263, 267, 273, 275, 277, 277, 312, 314, 316, 317, 319, 327, 333, 342, 347, 372, 389, 399, 425, 432, 446, 524, 529, 534, 538, 562, 563, 582, 582, 625, 716, 717, 733, 734, 744, 811, 825, 825 and 833 cm⁻¹. That is without the field of a longitudinal wave, with which the highest is 889 cm⁻¹.", "On the zone's boundary, where a wave doubles the cell, the lowest mode at each point is 32 cm⁻¹ at q = (0, 1, 0), 56 cm⁻¹ at q = (0, 0, 1/2), 59 cm⁻¹ at q = (1/4, 1/4, 0), 60 cm⁻¹ at q = (1/4, 3/4, 0), 66 cm⁻¹ at q = (1/4, 1/4, 1/2), 69 cm⁻¹ at q = (0, 1, 1/2) and 75 cm⁻¹ at q = (1/4, 3/4, 1/2). The softest has 57% of its kinetic energy on La, 30% on Mo and 12% on O. La moves furthest.", "The displacements are unsettled and may be far off, and the sums at 50 to 200 K are less sure than the rest, since they rest on the longest waves, which the interpolation makes too soft.", "The forces are those of its calculated antiferromagnetic order at 0 K.", "The dispersion's lines are in the reciprocal axes of the conventional cell, and run from Γ up to the wave that doubles the cell in which modes are counted, so each point also has the modes that are folded onto it. A point with * is interpolated, which is least sure for the lowest branches, and can make a real mode imaginary. At ζ = 0 the longitudinal modes have their shift for that direction. The moments make some equivalent directions unlike. Each line is only one of those, and its indices don't say which. Here the interpolation may well make the lowest modes too soft.", "The remaining notes are on the crystal's structure and ground state.", "The crystal's relaxation began in space group P2_1/c with 24 atoms in the primitive cell, and ended within 0.03 Å of the higher symmetry of space group Cmcm.", "Another structure of this formula, one from Alexandria in space group C2/c, lies 44 meV per atom below the crystal."]}, "run_times": {"this_property": ["r²SCAN+U single point, 183 runs (spin-polarised): from 33 s (24 atoms, 96 k-points) to 6.9 min (48 atoms, 48 k-points) on 16 vCPUs, summing to 8.3 h.", "PBEsol+U single point, 4 runs (24 atoms, spin-polarised): from 44 s (20 k-points, light settings) to 84 s (24 k-points) on 4 vCPUs (Intel Xeon), summing to 3.9 min.", "PBEsol+U search for the lowest filling of the orbitals, 2 runs (24 atoms, 6 k-points, spin-polarised, light settings): 30 s to 2.8 min each on 4 vCPUs (Intel Xeon).", "PBEsol+U relaxation, 2 runs (24 atoms, spin-polarised): 24 s (120 k-points, 2 steps) and 31 s (24 k-points, 9 steps) on 16 vCPUs.", "PBEsol+U single point with band energies, 3 runs (24 atoms, 120 k-points, spin-polarised): from 19 s (bands at 15 k-points) to 95 s (bands at 109 k-points) on 16 vCPUs, summing to 2.3 min.", "PBEsol+U DFPT permittivity and Born charges with their ground state (24 atoms, 48 k-points, further k-points of its own for the field's response, spin-polarised): 96 s on 16 vCPUs (Intel Xeon).", "phonopy, phonon spectrum and thermal properties from given force constants (24 atoms): 19 s on 4 vCPUs (Intel Xeon).", "phonopy, phonon density of states from given force constants (24 atoms): 5 s on 4 vCPUs (Intel Xeon).", "phonopy, phonon dispersion from given force constants (24 atoms): 2 s on 4 vCPUs (Intel Xeon).", "Together these used 135 vCPU-hours."]}}